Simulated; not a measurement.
{"material": "CuAu(101) on B-ended ScB₂(0001) (aluminium diboride structure)", "family": "metal films on borides", "design": {"metal": "CuAu(101)", "substrate": "ScB2(0001):B"}, "interface": "CuAu(101) on B-ended ScB₂(0001) (aluminium diboride structure)", "metal_structure": "L1₀", "model": "A clean film on a clean face, at 0 K. It is strained to a common cell with at least six of its atoms to a layer, and never to a smaller one or a multiple of that, even where the two lattices match, so it usually meets the face at many different sites. The work of adhesion is the work to part them, or twice the metal's surface energy if that is less. The contact angle follows from it by the Young–Dupré equation.", "method": "r²SCAN+rVV10 with PAW at 450 eV, in the DFT code. The learned potential PET-MAD searched for the face's reconstruction and the film's placing, and DFT relaxed the lowest that it found, with the ceramic's lower half held and the film's outer layers rigid. There is no dipole correction. Each material's crystal and surface energy, and an insulator's band edges, were calculated once beforehand, and aren't among this design's timed runs.", "check_against_measurements": {"summary": "The work of adhesion was compared with published wetting, mostly read at second hand (Samsonov 1973, Passerone 2006 and 2007, and others). Nearly all is of liquid drops, whose works were divided by 0.78, the median ratio of the liquids' measured tensions to the calculated surface energies. On 18 pairs, changes were 1.21 J/m² off, against 1.36 for predicting none. All 18 were calculated to wet fully, though 13 were measured at over 90°, perhaps on oxidised faces. Each value is then twice the metal's surface energy, whatever the substrate. With one disputed pair, Cu on TiB₂, the method is no better than predicting no change. The height is unchecked. Those pairs are all on TiB₂, ZrB₂ and HfB₂, so the other borides are unchecked, as are films of Sb, Bi and compounds.", "properties": {"work of adhesion": {"bar": "missed, with an error in a change of 1.21 J/m² where at most 0.45 was allowed, and 55% of signs right where 80% were needed", "least_change_taken_as_resolved": "1.3 J/m²"}}}, "warnings": ["This face's ending names its highest atoms, or an ionic crystal's highest cation, which needn't make up its whole outer plane.", "The film is perfectly ordered, and none of its elements is let gather at a face. Its contact angle is only formal."], "work_of_adhesion_J_per_m2": 2.81, "work_to_part_J_per_m2": 3.35, "work_to_part_before_sides_relax_J_per_m2": 3.75, "work_to_part_by_PET_MAD_J_per_m2": 2.85, "given_back_as_sides_relax_J_per_m2": {"film": 0.29, "ceramic": 0.1}, "contact_angle_degrees": 0, "metal_surface_energy_J_per_m2": 1.41, "ceramic_surface_energy_mean_of_both_faces_J_per_m2": 3.67, "first_layer_above_highest_ceramic_atom_angstrom": 1.89, "first_layer_to_nearest_ceramic_atom": {"Au–B": {"least_angstrom": 2.31, "mean_angstrom": 2.38, "film_atoms": 6, "film_atoms_near_the_least": 6, "near_means_within_angstrom": 0.35}, "Au–Sc": {"least_angstrom": 3.83, "mean_angstrom": 4.06, "film_atoms": 6, "film_atoms_near_the_least": 5, "near_means_within_angstrom": 0.35}, "Cu–B": {"least_angstrom": 2.03, "mean_angstrom": 2.08, "film_atoms": 6, "film_atoms_near_the_least": 6, "near_means_within_angstrom": 0.35}, "Cu–Sc": {"least_angstrom": 3.07, "mean_angstrom": 3.52, "film_atoms": 6, "film_atoms_near_the_least": 2, "near_means_within_angstrom": 0.35}}, "in_the_top_angstrom_of_a_cell_of_the_bare_face": "2 B", "area_angstrom2": 76.8, "film_principal_strains": [0.0569, -0.0615], "angle_as_laid_between_film_shortest_in_plane_bond_and_face_shortest_repeat_degrees": 13.9, "k_mesh": [3, 3, 1], "crystals": ["ScB₂ is indexed in P6/mmm, with a = 3.139 Å, c = 3.518 Å, as DFT relaxed it. It started from the Crystallography Open Database's entry 1510831, which PET-MAD relaxed first.", "CuAu is indexed in P4/mmm, with a = 2.845 Å, c = 3.533 Å, as DFT relaxed it. It started from the Crystallography Open Database's entry 9004223, which PET-MAD relaxed first."], "structure_relaxed_by_PET_MAD": {"cell_angstrom": [[6.279, 5.438, 0.0], [-4.709, 8.156, 0.0], [0.0, 0.0, 28.547]], "elements": ["B", "B", "B", "B", "B", "B", "B", "B", "B", "B", "B", "B", "B", "B", "B", "B", "B", "B", "Sc", "Sc", "Sc", "Sc", "Sc", "Sc", "Sc", "Sc", "Sc", "B", "B", "B", "B", "B", "B", "B", "B", "B", "B", "B", "B", "B", "B", "B", "B", "B", "B", "Sc", "Sc", "Sc", "Sc", "Sc", "Sc", "Sc", "Sc", "Sc", "B", "B", "B", "B", "B", "B", "B", "B", "B", "B", "B", "B", "B", "B", "B", "B", "B", "B", "Sc", "Sc", "Sc", "Sc", "Sc", "Sc", "Sc", "Sc", "Sc", "Cu", "Cu", "Cu", "Cu", "Cu", "Cu", "Au", "Au", "Au", "Au", "Au", "Au", "Cu", "Cu", "Cu", "Cu", "Cu", "Cu", "Au", "Au", "Au", "Au", "Au", "Au", "Cu", "Cu", "Cu", "Cu", "Cu", "Cu", "Au", "Au", "Au", "Au", "Au", "Au", "Cu", "Cu", "Cu", "Cu", "Cu", "Cu", "Au", "Au", "Au", "Au", "Au", "Au"], "positions_angstrom": [[3.148, 9.053, 14.332], [-1.571, 6.35, 14.232], [-0.018, 9.04, 14.246], [4.71, 6.346, 14.284], [-0.017, 3.635, 14.293], [1.622, 6.384, 14.268], [1.57, 11.761, 14.21], [-3.159, 9.058, 14.187], [3.121, 3.612, 14.284], [-1.57, 4.554, 14.206], [0.012, 7.272, 14.236], [1.571, 9.964, 14.242], [-0.002, 1.81, 14.282], [1.585, 4.543, 14.294], [3.155, 7.256, 14.192], [-3.149, 7.26, 14.333], [-1.63, 9.932, 14.264], [4.724, 4.519, 14.282], [3.139, 10.877, 12.542], [-1.578, 8.15, 12.534], [-0.015, 10.863, 12.57], [4.71, 8.163, 12.554], [0.016, 5.451, 12.567], [1.579, 8.168, 12.536], [6.278, 5.434, 12.555], [1.554, 2.733, 12.567], [3.153, 5.429, 12.568], [3.144, 9.061, 10.766], [-1.566, 6.34, 10.765], [0.001, 9.061, 10.765], [4.71, 6.342, 10.771], [0.002, 3.626, 10.769], [1.573, 6.342, 10.766], [1.568, 11.777, 10.764], [-3.14, 9.063, 10.766], [3.14, 3.622, 10.77], [-1.567, 4.532, 10.765], [0.001, 7.248, 10.766], [1.568, 9.97, 10.766], [0.001, 1.811, 10.772], [1.571, 4.531, 10.77], [3.142, 7.247, 10.767], [-3.141, 7.248, 10.767], [-1.571, 9.968, 10.768], [4.71, 4.527, 10.77], [-3.139, 5.438, 9.002], [-1.57, 8.156, 9.002], [-0.0, 10.875, 9.002], [-1.57, 2.719, 9.002], [-0.0, 5.438, 9.002], [1.57, 8.156, 9.002], [0.0, 0.0, 9.002], [1.57, 2.719, 9.002], [3.139, 5.438, 9.002], [3.14, 9.063, 7.219], [-1.569, 6.344, 7.219], [0.0, 9.063, 7.219], [4.709, 6.344, 7.219], [0.0, 3.625, 7.219], [1.57, 6.344, 7.219], [1.57, 11.782, 7.219], [-3.139, 9.063, 7.219], [3.14, 3.625, 7.219], [-1.57, 4.531, 7.218], [-0.001, 7.25, 7.218], [1.569, 9.969, 7.218], [-0.001, 1.812, 7.218], [1.569, 4.531, 7.218], [3.139, 7.25, 7.218], [-3.14, 7.25, 7.218], [-1.57, 9.969, 7.218], [4.708, 4.531, 7.218], [3.139, 10.875, 5.5], [-1.57, 8.156, 5.5], [-0.0, 10.875, 5.5], [4.709, 8.156, 5.5], [-0.0, 5.437, 5.5], [1.57, 8.156, 5.5], [1.57, 13.594, 5.5], [1.57, 2.718, 5.5], [3.139, 5.437, 5.5], [6.127, 16.168, 15.57], [1.598, 12.511, 16.128], [-2.041, 15.483, 16.152], [3.659, 14.463, 16.137], [-0.035, 17.386, 16.119], [1.702, 19.18, 15.564], [2.162, 9.886, 16.488], [4.104, 11.904, 16.491], [0.788, 14.953, 16.439], [6.286, 13.603, 16.47], [2.736, 16.95, 16.462], [5.072, 18.43, 16.404], [7.212, 14.612, 18.704], [3.036, 11.003, 18.702], [-0.394, 14.148, 18.646], [5.137, 12.839, 18.704], [1.728, 16.005, 18.673], [3.842, 17.816, 18.661], [0.314, 11.669, 18.469], [2.374, 13.527, 18.49], [-1.054, 16.646, 18.507], [4.465, 15.35, 18.462], [1.009, 18.501, 18.456], [3.113, 20.275, 18.47], [5.116, 16.687, 20.831], [0.93, 13.062, 20.831], [-2.47, 16.234, 20.831], [3.024, 14.875, 20.831], [-0.378, 18.046, 20.831], [1.715, 19.859, 20.831], [1.585, 10.57, 20.831], [3.678, 12.382, 20.831], [0.276, 15.554, 20.831], [5.77, 14.195, 20.831], [2.369, 17.367, 20.831], [4.462, 19.179, 20.831], [6.454, 15.439, 23.047], [2.269, 11.814, 23.047], [-1.132, 14.986, 23.047], [4.362, 13.627, 23.047], [0.96, 16.799, 23.047], [3.053, 18.611, 23.047], [-0.478, 12.494, 23.047], [1.615, 14.306, 23.047], [-1.786, 17.478, 23.047], [3.708, 16.119, 23.047], [0.306, 19.291, 23.047], [2.399, 21.103, 23.047]]}, "structure_relaxed_by_DFT": {"cell_angstrom": [[6.279, 5.438, 0.0], [-4.709, 8.156, 0.0], [0.0, 0.0, 28.547]], "elements": ["B", "B", "B", "B", "B", "B", "B", "B", "B", "B", "B", "B", "B", "B", "B", "B", "B", "B", "Sc", "Sc", "Sc", "Sc", "Sc", "Sc", "Sc", "Sc", "Sc", "B", "B", "B", "B", "B", "B", "B", "B", "B", "B", "B", "B", "B", "B", "B", "B", "B", "B", "Sc", "Sc", "Sc", "Sc", "Sc", "Sc", "Sc", "Sc", "Sc", "B", "B", "B", "B", "B", "B", "B", "B", "B", "B", "B", "B", "B", "B", "B", "B", "B", "B", "Sc", "Sc", "Sc", "Sc", "Sc", "Sc", "Sc", "Sc", "Sc", "Cu", "Cu", "Cu", "Cu", "Cu", "Cu", "Au", "Au", "Au", "Au", "Au", "Au", "Cu", "Cu", "Cu", "Cu", "Cu", "Cu", "Au", "Au", "Au", "Au", "Au", "Au", "Cu", "Cu", "Cu", "Cu", "Cu", "Cu", "Au", "Au", "Au", "Au", "Au", "Au", "Cu", "Cu", "Cu", "Cu", "Cu", "Cu", "Au", "Au", "Au", "Au", "Au", "Au"], "positions_angstrom": [[3.14, 9.06, 14.266], [-1.571, 6.351, 14.198], [-0.027, 9.055, 14.205], [4.71, 6.346, 14.237], [-0.016, 3.648, 14.24], [1.602, 6.379, 14.212], [1.56, 11.755, 14.154], [-3.161, 9.058, 14.136], [3.128, 3.613, 14.23], [-1.571, 4.559, 14.156], [0.013, 7.266, 14.2], [1.56, 9.966, 14.201], [-0.007, 1.812, 14.236], [1.571, 4.546, 14.242], [3.153, 7.26, 14.149], [-3.149, 7.258, 14.264], [-1.615, 9.94, 14.205], [4.715, 4.508, 14.228], [3.136, 10.876, 12.522], [-1.577, 8.151, 12.518], [-0.018, 10.864, 12.535], [4.707, 8.163, 12.542], [0.01, 5.451, 12.537], [1.571, 8.165, 12.523], [6.274, 5.433, 12.54], [1.553, 2.73, 12.548], [3.148, 5.432, 12.55], [3.14, 9.063, 10.754], [-1.571, 6.343, 10.758], [-0.003, 9.063, 10.752], [4.707, 6.344, 10.762], [-0.002, 3.627, 10.757], [1.57, 6.343, 10.753], [1.566, 11.782, 10.756], [-3.144, 9.065, 10.758], [3.136, 3.625, 10.761], [-1.569, 4.532, 10.756], [0.0, 7.25, 10.752], [1.568, 9.97, 10.758], [-0.001, 1.813, 10.761], [1.57, 4.533, 10.762], [3.14, 7.249, 10.76], [-3.143, 7.25, 10.754], [-1.573, 9.971, 10.752], [4.708, 4.53, 10.756], [-3.139, 5.438, 9.002], [-1.57, 8.156, 9.002], [0.0, 10.875, 9.002], [-1.57, 2.719, 9.002], [0.0, 5.438, 9.002], [1.57, 8.156, 9.002], [0.0, 0.0, 9.002], [1.57, 2.719, 9.002], [3.139, 5.438, 9.002], [3.14, 9.063, 7.219], [-1.569, 6.344, 7.219], [0.0, 9.063, 7.219], [4.709, 6.344, 7.219], [0.0, 3.625, 7.219], [1.57, 6.344, 7.219], [1.57, 11.782, 7.219], [-3.139, 9.063, 7.219], [3.14, 3.625, 7.219], [-1.57, 4.531, 7.218], [-0.001, 7.25, 7.218], [1.569, 9.969, 7.218], [-0.001, 1.812, 7.218], [1.569, 4.531, 7.218], [3.139, 7.25, 7.218], [-3.14, 7.25, 7.218], [-1.57, 9.969, 7.218], [4.708, 4.531, 7.218], [3.139, 10.875, 5.5], [-1.57, 8.156, 5.5], [0.0, 10.875, 5.5], [4.709, 8.156, 5.5], [0.0, 5.437, 5.5], [1.57, 8.156, 5.5], [1.57, 13.594, 5.5], [1.57, 2.718, 5.5], [3.139, 5.437, 5.5], [6.075, 16.165, 15.608], [1.567, 12.552, 16.045], [-2.099, 15.508, 16.105], [3.639, 14.449, 16.093], [-0.046, 17.387, 16.062], [1.727, 19.2, 15.598], [2.138, 9.916, 16.434], [4.086, 11.893, 16.432], [0.776, 14.973, 16.403], [6.262, 13.611, 16.42], [2.754, 16.935, 16.371], [5.051, 18.47, 16.327], [7.265, 14.558, 18.64], [3.085, 10.945, 18.644], [-0.335, 14.094, 18.596], [5.188, 12.778, 18.64], [1.797, 15.956, 18.607], [3.89, 17.763, 18.586], [0.36, 11.627, 18.333], [2.433, 13.48, 18.388], [-1.047, 16.583, 18.399], [4.521, 15.311, 18.364], [1.024, 18.435, 18.348], [3.124, 20.208, 18.371], [5.109, 16.705, 20.719], [0.923, 13.08, 20.719], [-2.478, 16.252, 20.719], [3.016, 14.893, 20.719], [-0.385, 18.065, 20.719], [1.708, 19.877, 20.719], [1.577, 10.588, 20.719], [3.67, 12.401, 20.719], [0.269, 15.573, 20.719], [5.763, 14.213, 20.719], [2.362, 17.385, 20.719], [4.455, 19.198, 20.719], [6.447, 15.458, 22.935], [2.261, 11.832, 22.935], [-1.14, 15.004, 22.935], [4.354, 13.645, 22.935], [0.953, 16.817, 22.935], [3.046, 18.629, 22.935], [-0.486, 12.512, 22.935], [1.607, 14.325, 22.935], [-1.794, 17.497, 22.935], [3.7, 16.137, 22.935], [0.299, 19.309, 22.935], [2.392, 21.122, 22.935]]}, "work_of_adhesion_is_capped": "The calculated work to part is larger than the metal's own work of cohesion, so the work of adhesion is the latter. The work to part is the interface's, and a margin of under about 0.1 J/m² doesn't settle which would break first.", "run_times": ["search of a film's placings with PET-MAD (129 atoms): 101 s on 16 vCPUs (AMD EPYC).", "r²SCAN+rVV10 relaxation of a slab, 5 runs (48 to 129 atoms): 41 to 1,481 s each on 16 vCPUs (AMD EPYC, Intel Xeon)."]}